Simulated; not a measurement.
{"reaction": "Zn(acac)2 + H2O → Zn(OH)(acac) + Hacac", "what": "Exchange of acac in bis(acetylacetonato)zinc with H2O, in the gas", "ligands": {"acac": "acetylacetonato", "OH": "hydroxo"}, "about": "Each species is calculated as one uncharged molecule in vacuum, in its lowest form found, whatever its form in a real solid, liquid or vapour. Molecules are chosen to fill series, and some have never been made.", "series": ["Exchange of acac in M(acac)2 with H2O, in the gas", "Exchange of X in ZnX2 with H2O, in the gas", "Exchange of acac in Zn(acac)2 with a co-reactant, in the gas"], "method": {"program": "The DFT code, in Gaussian basis sets, with all electrons and scalar relativity (X2C).", "structures": "Shapes, conformers and spins were searched with the learned potential OrbMol-v2. The lowest few of each spin were then relaxed in PBE0-D3(BJ), which also gave the harmonic vibrations. That used x2c-TZVPPall on C and H, and the energies' basis on other atoms.", "energies": "Single points on those structures, each with a search for lower electronic states, in x2c-TZVPPall (quadruple zeta from K on) with added diffuse functions, and with no counterpoise correction. Open shells are unrestricted, and so is a singlet where that lowers it. Each species has the spin that is lowest in ωB97M-V, which is the main method. ωB97M(2) is a double hybrid.", "CCSD(T)": "On restricted Hartree–Fock orbitals, in x2c-TZVPPall, plus MP2's change on going to x2c-QZVPPall with added diffuse functions. Hf to Hg instead have cc-pwCVTZ-PP and cc-pwCVQZ-PP, with core potentials. The valence is correlated, with any shells just under it, and the rest is frozen. It isn't extrapolated to a complete basis.", "thermal_terms": "An ideal gas at 1 bar, of rigid rotors with PBE0-D3(BJ)'s unscaled harmonic vibrations. The entropy of modes under about 100 cm⁻¹ is damped by Grimme's formula. Only one conformer counts, so entropies and free energies of floppy molecules are rough. All the methods share these terms, and the spin–orbit shift.", "charges_and_bond_orders": "Intrinsic charges and spin populations come from the DFT code's own form of intrinsic atomic orbitals, and bond orders are Wiberg–Mayer indices in similar orbitals.", "spin_orbit_coupling": "Only degenerate radicals' first-order lowering is counted, from their PBE0 orbitals, or for a free atom from the DFT code's built-in PBE atom."}, "check_against_measurements": "This reaction counts as unchecked, as the check had too few cases like it. On 30 measured exchange enthalpies (nearly all the mean, per ligand, of replacing all of a centre's halides, methyls or hydrides with HF or water), ωB97M-V is off by a mean of 5 kJ/mol (11%), and passes the marks that were set beforehand.", "check_of_the_search": "Of 139 random reactions that were searched again, with 2.5 times the effort and other random starts, 0 of 263 species and 2 of 32 saddles came out over 4 kJ/mol lower. The largest fall in a barrier was 41 kJ/mol (13%). The reaction enthalpies moved by a mean of 0.1 kJ/mol (0.04%). That leaves out 1 whose repeat hadn't ended.", "products_less_reactants": {"enthalpy_at_298_K_kJ_per_mol": {"ωB97M-V": 94.3, "PBE0-D3(BJ)": 90.5, "r²SCAN-D4": 92.7, "ωB97M(2)": 97.1, "CCSD(T)": 106.4}, "agreement": "The 5 values agree on its sign. They span 16 kJ/mol, or 17% of ωB97M-V's.", "its_parts_kJ_per_mol": {"ωB97M-V electronic energy": 94.4, "spin–orbit shift": 0.0, "PBE0-D3(BJ) zero-point energy": 4.6, "heating to 298 K": -4.8}, "PBE0-D3(BJ)_entropy_at_298_K_J_per_mol_K": 59, "ωB97M-V_Gibbs_energy_at_1_bar_kJ_per_mol": {"298 K": 77, "500 K": 63, "700 K": 50}, "D3(BJ)_dispersion's_part_of_PBE0's_value_kJ_per_mol": 7.0}, "barrier": {"path": "One step, in the reactant's spin, in which one molecule of the co-reactant binds to the centre, and passes a hydrogen to the leaving ligand's donor atom. No other mechanism was searched, and one may be faster. Any complex of the two reactants isn't calculated here. Where a Lewis acid meets a base such as NH3 or H2O, the barrier from their complex can be higher by 100 kJ/mol or more.", "no_result": "In 32 tries the learned potential OrbMol-v2 found no saddle point that joins these reactants and products. That doesn't show that there is none."}, "species": [{"species": "Zn(acac)2", "name": "bis(acetylacetonato)zinc", "formula": "C10H14O4Zn", "spin": "singlet", "starts_relaxed": {"by the learned potential": 32, "by DFT, until clearly higher": 1}, "in_PBE0-D3(BJ)": {"bonds_to_the_centre": [{"ligand": "acac", "count": 2, "binds": "by 2 of its 2 possible donor atoms", "distances_Å": {"Zn–O": [1.937, 1.938]}, "sum_of_those_bonds'_orders": 0.42, "ligand's_intrinsic_charge_e": -0.77}], "angles_degrees": {"O–Zn–O": [97, 116]}, "centre's_charge_e": {"intrinsic": 1.53, "Bader": 1.39}, "dipole_moment_D": 0.0, "highest_filled_level_eV": -6.66, "orbital_gap_eV": 5.4, "zero_point_energy_kJ_per_mol": 592.5, "entropy_at_298_K_J_per_mol_K": 556, "strongest_harmonic_infrared_bands_[cm⁻¹,km/mol]": [[1449, 467], [1474, 150], [1509, 410], [1575, 941], [1645, 1249]], "atoms_Å": "Zn 0.000 0.000 0.000; C -3.290 -1.869 1.816; C -2.188 -0.886 1.556; O -1.479 -1.131 0.536; C -2.027 0.196 2.430; C -1.056 1.200 2.333; C -1.033 2.287 3.365; O -0.166 1.290 1.436; H -2.858 -2.865 1.930; H -3.947 -1.903 0.944; H -3.874 -1.622 2.700; H -2.718 0.263 3.258; H -1.147 3.251 2.867; H -1.812 2.171 4.115; H -0.056 2.292 3.852; C 3.704 -1.571 -1.196; C 2.396 -0.840 -1.245; O 1.721 -0.873 -0.173; C 2.026 -0.195 -2.431; C 0.846 0.528 -2.646; C 0.616 1.155 -3.988; O -0.078 0.715 -1.800; H 4.316 -1.150 -0.395; H 3.518 -2.616 -0.940; H 4.250 -1.519 -2.135; H 2.716 -0.262 -3.259; H 0.484 2.231 -3.859; H 1.431 0.969 -4.685; H -0.316 0.767 -4.406"}}, {"species": "H2O", "name": "water", "formula": "H2O", "smiles": "O", "spin": "singlet"}, {"species": "Zn(OH)(acac)", "name": "(acetylacetonato)(hydroxo)zinc", "formula": "C5H8O3Zn", "spin": "singlet", "starts_relaxed": {"by the learned potential": 32, "by DFT, until clearly higher": 1}, "in_PBE0-D3(BJ)": {"bonds_to_the_centre": [{"ligand": "OH", "count": 1, "distances_Å": {"Zn–O": 1.787}, "bond_order": 0.49, "relaxed_force_constant_N_per_m": 334, "ligand's_intrinsic_charge_e": -0.74}, {"ligand": "acac", "count": 1, "binds": "by 2 of its 2 possible donor atoms", "distances_Å": {"Zn–O": [1.916, 1.926]}, "sum_of_those_bonds'_orders": 0.44, "ligand's_intrinsic_charge_e": -0.75}], "angles_degrees": {"O–Zn–O": [96, 129, 134]}, "centre's_charge_e": {"intrinsic": 1.49, "Bader": 1.31}, "dipole_moment_D": 4.8, "highest_filled_level_eV": -7.16, "orbital_gap_eV": 5.49, "zero_point_energy_kJ_per_mol": 331.0, "entropy_at_298_K_J_per_mol_K": 436, "strongest_harmonic_infrared_bands_[cm⁻¹,km/mol]": [[658, 83], [1443, 285], [1498, 124], [1579, 514], [1650, 509]], "atoms_Å": "Zn 0.000 0.000 0.000; O -0.335 1.484 -0.938; H 0.374 1.722 -1.535; C 2.735 -3.083 0.770; C 1.497 -2.247 0.855; O 1.471 -1.240 0.080; C 0.485 -2.612 1.747; C -0.722 -1.930 1.934; C -1.710 -2.447 2.932; O -1.078 -0.876 1.320; H 2.714 -3.933 1.449; H 2.855 -3.438 -0.255; H 3.602 -2.459 0.995; H 0.649 -3.497 2.344; H -1.905 -1.670 3.673; H -2.655 -2.648 2.425; H -1.365 -3.349 3.433"}}, {"species": "Hacac", "name": "acetylacetone (enol)", "formula": "C5H8O2", "smiles": "CC(=O)/C=C(/C)O", "spin": "singlet"}], "run_times": ["search over shapes, conformers and spins, with the learned potential OrbMol-v2, 4 runs (3 to 29 atoms): 13 to 262 s each on 4 vCPUs (AMD EPYC).", "PBE0-D3(BJ) relaxations and vibrations, in the DFT code (29 atoms): 352 s on 16 vCPUs (AMD EPYC).", "single points in four functionals, with PBE0's charges and bond orders, in the DFT code (29 atoms): 192 s on 16 vCPUs (AMD EPYC).", "PBE0-D3(BJ) relaxations and vibrations, in the DFT code, 2 runs (3 to 15 atoms): 7 to 47 s each on 4 vCPUs (AMD EPYC).", "single points in four functionals, with PBE0's charges and bond orders, in the DFT code, 2 runs (3 to 15 atoms): 13 to 66 s each on 4 vCPUs (AMD EPYC).", "PBE0-D3(BJ) relaxations and vibrations, in the DFT code (17 atoms): 208 s on 8 vCPUs (AMD EPYC).", "single points in four functionals, with PBE0's charges and bond orders, in the DFT code (17 atoms): 133 s on 8 vCPUs (AMD EPYC).", "CCSD(T) in a triple-zeta basis, and MP2 in a quadruple-zeta one, in the DFT code (29 atoms): 56 s on one H200.", "CCSD(T) in a triple-zeta basis, and MP2 in a quadruple-zeta one, in the DFT code (3 atoms): 3 s on 4 vCPUs (AMD EPYC).", "CCSD(T) in a triple-zeta basis, and MP2 in a quadruple-zeta one, in the DFT code, 2 runs (15 to 17 atoms): 54 to 586 s each on 16 vCPUs (AMD EPYC).", "search for the saddle point, with the learned potential OrbMol-v2 (32 atoms): 1,005 s on 4 vCPUs (AMD EPYC)."]}